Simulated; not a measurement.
{"formula": "CaRh6SbAs3", "space_group": "P-6m2", "property": "electric field gradients and quadrupole couplings", "method": {"name": "r²SCAN", "program": "dft", "known_error": "In our tests on 74 crystals, 83 quadrupole couplings of various elements lay typically 10% from the measured ones, and within 25% four times in five, though small ones can be far off."}, "notes": ["The gradients are for atoms at rest. Vzz is the tensor's principal value of largest size. A coupling is the size of eQVzz/h, for the isotope's tabulated quadrupole moment Q (Stone, IAEA, INDC(NDS)-0833, 2021). A site's number counts its element's sites in the structure's order.", "Spin–orbit coupling is left out, which can move the gradients at and beside Sb. In our tests it moved some heavy elements' by next to nothing, and Bi's in Bi₂Se₃ by over half."], "caution": "Some of these results are doubtful; see the notes after them.", "values": {"sites": {"Ca": {"Vzz_1e21_V_per_m2": -0.98, "asymmetry": 0.0, "isotope": "43Ca", "quadrupole_coupling_size_MHz": 0.969, "highest_NQR_line_MHz": 0.208}, "Rh1": {"Vzz_1e21_V_per_m2": -3.03, "asymmetry": 0.11}, "Rh2": {"Vzz_1e21_V_per_m2": 1.77, "asymmetry": 0.72}, "Sb": {"Vzz_1e21_V_per_m2": -1.65, "asymmetry": 0.0, "isotope": "121Sb", "quadrupole_coupling_size_MHz": 21.6, "highest_NQR_line_MHz": 6.49}, "As": {"Vzz_1e21_V_per_m2": -6.26, "asymmetry": 0.52, "Vzz_axis": "at right angles to c", "isotope": "75As", "quadrupole_coupling_size_MHz": 47.0, "highest_NQR_line_MHz": 24.6}}}, "structure": {"cell": {"a": 7.366, "c": 3.799}, "sites": [["Ca", "1a", 0, 0, 0], ["Rh", "3j", 0.5396, 0.4604, 0], ["Rh", "3k", 0.1931, 0.8069, 0.5], ["Sb", "1c", "1/3", "2/3", 0], ["As", "3k", 0.8113, 0.1887, 0.5]], "relaxed_in": "r²SCAN", "starting_structure": "a calculated one from the Open Quantum Materials Database"}, "ground_state": {"method": "r²SCAN", "program": "dft", "energy_above_hull_meV_per_atom": 36, "magnetic_order": "none"}, "notes_on_the_results": {"notes": ["By Löwdin's projections, As's p orbital along the axis of Vzz holds 1.20 electrons, and the two across it 1.15 each on average. These counts move charge from anions to cations, so they compare only between sites with like neighbours, and to about 0.03 electron. In our tests an imbalance of under 0.2 electron followed the gradient poorly.", "At Ca, Rh1, Rh2 and Sb, a coarser mesh of k-points may change the gradient by up to a quarter, or by 0.04 × 10²¹ V/m² where it is small."]}, "run_times": {"this_property": ["r²SCAN single point with electric field gradients (11 atoms, 1,377 k-points): 16 s on 16 vCPUs (AMD EPYC).", "r²SCAN single point with electric field gradients (11 atoms, 637 k-points): 38 s on 4 vCPUs (AMD EPYC).", "r²SCAN single point (11 atoms, 637 k-points): 47 s on 4 vCPUs (AMD EPYC).", "Together these used 9.9 vCPU-minutes."]}}